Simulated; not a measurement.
{"material": "amorphous SiO₂/largely crystalline HfO₂ with an oxide layer of 75% Ta and 25% In", "family": "dipole layers between amorphous silica and largely crystalline hafnia", "design": {"dopant": "In", "codopant": "Ta", "share": 75}, "added_cations_1e14_per_cm2": {"In": 1.81, "Ta": 5.44}, "method": "Learned potentials made this structure. NEP89 quenched the two films, and PET-MAD relaxed them, and then, with every mass set to 25 u, melted the middle of the stack at 5000 K, held it at 3200 K for 4.5 ps, cooled it to 1400 K in 9 ps and then to 100 K, and relaxed it. r²SCAN at 500 eV (PAW, Γ point, dipole correction) then relaxed it for up to 12 steps, towards 0.12 eV/Å. Atoms tagged 0 stayed where the potentials put them, and those tagged 2 moved as one body. The undoped stacks' and crystalline oxides' values were calculated beforehand in the DFT code, with the same PAW files. A threshold shift is the vacuum step of a blank, which is the same stack with a layer of HfO₂, less this stack's.", "check_against_measurements": "This method missed its check: for six elements, differences between mean shifts were 0.32 V off, where 0.25 was allowed and predicting no change gives 0.44. That supports a large change's direction, and not its size. The other quantities are unchecked. No measured shift was compared for In.", "limits": "There is no silicon channel, gate metal or fixed charge, and the layer was put at the interface by hand. The potentials have no explicit long-range electrostatics. PET-MAD's energies favour large dipoles more than r²SCAN's do, so it probably exaggerates differences between layers. The slab's free faces can set its gap. The melt's height is fixed by an assumed volume for each oxide, which the added thickness mostly repeats.", "note": "This is one small glass. Its step scatters from glass to glass by 0.6 to 1.2 V, depending on the layer, so only the mean of many is a prediction. A state's shares are as the DFT code divides it among the atoms, and another division would give other shares.", "zero_of_the_shifts": "The blank only adds HfO₂ to HfO₂, which should shift nothing, yet its vacuum step lies 0.26 ± 0.05 V from that of the stack with no layer, for an unknown cause. So the zero of these shifts is unsure by about that much, and those from the blank were mostly more negative than the measured ones. This layer's mean shift is negative from the blank and positive from the stack with no layer, so the calculation doesn't show which way it moves a threshold.", "threshold_shift_of_all_cells_V": {"mean": -0.148, "standard_error": 0.063, "cells": 125, "mean_from_the_stack_with_no_layer": 0.108}, "r2SCAN": {"vacuum_step_hafnia_less_silica_eV": -1.712, "slab_gap_eV": 4.032, "highest_filled_state_shares": {"O": 0.95, "Si": 0.0, "Hf": 0.04, "Ta": 0.0, "In": 0.0}, "lowest_empty_state_shares": {"O": 0.35, "Si": 0.01, "Hf": 0.12, "Ta": 0.5, "In": 0.02}, "threshold_shift_V": -0.146, "largest_force_left_eV_per_angstrom": 0.108, "dopants": {"In": {"effective_coordination_number": 5.59, "oxygen_bond_angstrom": 2.177, "share_of_its_oxygens_on_Si": 0.08, "share_of_its_oxygens_on_Hf": 0.83}, "Ta": {"effective_coordination_number": 5.22, "oxygen_bond_angstrom": 1.956, "share_of_its_oxygens_on_Si": 0.16, "share_of_its_oxygens_on_Hf": 0.77}}, "Si_O_Si_bridges": 44, "oxygens_on_one_Si": 8, "O_O_bonds": 0}, "structure_from_the_learned_potentials": {"cell_angstrom": [10.5, 10.5, 30.0], "elements": "O O Si O Si O O O O O Si Si O O O O O O O Si O O Si O O O O O Si O O O O Si O Si O Si O O Si O O O Si O O O Si O Si Si Si Si Si O O O O O O O O O Si Si Si Si O Si O Si Hf O O O Hf Hf O O O O O O Hf Hf O O O O O O O O O O O O O O O Hf Hf O O Hf Hf O O Hf Hf O O O Hf O O Hf Hf Hf O Hf O O O O O Hf O O Hf Hf O Hf O O O O Hf Hf O O Hf Hf O O O O O O Ta O In O O O Ta O Ta Ta O In O O Ta O O Ta O O", "tags": "00010011011110000011101100110101000001010110010010111111110011111000000011221221212122212111122122222211211112222122112211212112221121111212111211111111111111111111111111", "positions_angstrom": [[3.497, 2.172, 6.568], [4.709, 10.22, 8.895], [0.591, 2.062, 8.93], [7.301, 2.467, 9.656], [2.102, 1.363, 6.578], [1.678, 7.81, 5.471], [0.829, 2.171, 10.527], [6.5, 0.792, 15.746], [9.574, 1.588, 8.587], [8.711, 0.535, 10.826], [6.855, 3.971, 10.033], [8.922, 5.464, 11.791], [5.677, 4.055, 11.145], [1.025, 2.388, 5.913], [9.637, 4.157, 6.661], [4.038, 8.484, 6.123], [7.383, 0.137, 8.537], [5.687, 0.768, 6.728], [4.67, 8.426, 10.976], [4.388, 4.752, 11.855], [9.963, 6.249, 10.803], [10.448, 8.305, 9.203], [4.515, 0.978, 9.864], [8.16, 4.513, 10.771], [1.365, 6.654, 7.851], [8.922, 6.267, 8.282], [7.99, 7.85, 10.143], [2.305, 7.807, 10.125], [2.509, 8.99, 6.229], [9.322, 8.794, 12.168], [2.26, 10.498, 5.703], [3.002, 0.902, 10.33], [4.19, 7.248, 8.499], [8.236, 1.189, 9.405], [9.948, 6.637, 5.936], [6.011, 10.142, 7.87], [7.526, 5.428, 6.242], [3.853, 7.344, 10.103], [5.747, 3.474, 6.643], [5.936, 8.711, 15.379], [4.978, 2.168, 7.183], [7.932, 6.601, 12.441], [9.45, 4.56, 13.038], [4.911, 2.234, 8.826], [9.001, 5.64, 6.79], [4.495, 9.702, 13.353], [5.216, 6.1, 6.603], [1.629, 1.094, 8.127], [3.007, 2.587, 13.371], [0.963, 3.523, 8.29], [5.28, 9.576, 11.948], [9.352, 7.154, 9.558], [4.428, 9.046, 14.857], [1.733, 1.043, 11.284], [7.939, 8.08, 11.764], [3.938, 5.891, 10.798], [6.768, 9.044, 12.264], [2.277, 1.288, 12.768], [6.573, 4.87, 8.696], [2.074, 9.091, 7.781], [4.352, 2.254, 14.231], [5.368, 0.552, 11.205], [7.234, 3.054, 14.243], [0.735, 10.284, 11.389], [9.698, 10.336, 11.912], [6.244, 4.941, 7.089], [4.938, 7.596, 7.131], [1.471, 7.997, 8.776], [6.199, 8.6, 7.403], [1.042, 6.544, 6.252], [1.518, 5.007, 5.968], [0.704, 3.779, 6.688], [10.112, 9.431, 20.341], [1.37, 8.164, 20.617], [6.434, 6.77, 22.714], [9.934, 4.247, 22.524], [6.302, 4.312, 20.449], [8.184, 5.655, 23.006], [8.179, 9.534, 24.46], [8.267, 10.249, 20.692], [6.434, 4.246, 22.523], [2.826, 8.139, 18.609], [2.933, 6.77, 22.716], [7.634, 3.531, 16.848], [4.683, 5.656, 23.006], [1.182, 0.408, 22.992], [8.187, 7.095, 24.526], [2.924, 2.734, 18.951], [9.933, 1.527, 22.706], [0.364, 10.351, 18.64], [8.202, 5.018, 20.83], [10.31, 5.113, 15.709], [5.953, 8.437, 18.481], [4.681, 9.535, 24.464], [4.683, 7.094, 24.529], [1.107, 5.501, 20.87], [6.43, 9.498, 22.511], [4.682, 4.281, 24.476], [9.934, 6.773, 22.704], [4.681, 1.839, 24.521], [9.934, 9.501, 22.509], [6.434, 8.245, 24.097], [9.564, 7.101, 16.087], [4.671, 0.308, 20.75], [2.933, 9.496, 22.51], [7.999, 1.921, 18.067], [9.997, 4.21, 20.298], [1.246, 0.28, 20.888], [7.919, 7.439, 17.1], [1.182, 5.655, 23.005], [9.934, 8.243, 24.092], [1.184, 4.282, 24.477], [1.183, 1.839, 24.523], [4.958, 2.434, 17.2], [2.933, 8.244, 24.097], [2.932, 1.522, 22.705], [9.823, 2.484, 15.338], [4.728, 1.702, 19.098], [9.933, 2.989, 24.104], [6.433, 2.988, 24.103], [5.524, 4.55, 15.609], [1.142, 3.695, 16.045], [8.182, 4.281, 24.479], [8.031, 5.718, 15.262], [2.931, 4.246, 22.521], [4.571, 8.175, 20.588], [0.697, 7.569, 17.224], [4.681, 0.406, 22.991], [1.178, 7.094, 24.527], [6.433, 1.522, 22.708], [6.866, 9.434, 16.944], [2.893, 4.193, 20.388], [8.183, 1.839, 24.525], [2.987, 9.404, 20.372], [2.809, 5.684, 18.982], [9.535, 2.426, 19.258], [3.624, 7.61, 14.701], [1.182, 9.534, 24.463], [6.753, 5.58, 16.884], [8.183, 0.409, 22.991], [6.21, 5.513, 18.819], [4.633, 5.552, 20.828], [4.552, 6.891, 19.03], [2.933, 2.988, 24.101], [9.415, 8.851, 15.156], [8.66, 0.252, 16.905], [0.96, 2.311, 17.447], [0.962, 0.075, 15.713], [9.794, 7.68, 19.491], [1.915, 3.201, 14.359], [4.09, 5.848, 15.219], [3.678, 9.894, 15.983], [2.039, 9.471, 17.141], [6.468, 0.423, 18.417], [6.722, 2.67, 19.407], [2.635, 5.101, 16.01], [1.269, 1.58, 19.136], [4.93, 6.571, 16.85], [8.752, 3.979, 14.715], [5.742, 2.443, 15.497], [2.911, 0.328, 18.786], [6.349, 9.503, 20.284], [0.0, 5.247, 18.64], [4.485, 5.386, 13.353], [9.755, 0.258, 15.257], [9.588, 0.561, 13.371], [3.33, 3.529, 12.076], [1.021, 6.852, 19.117], [1.141, 2.948, 20.561], [4.636, 3.067, 20.617]]}, "structure_after_r2SCAN": {"cell_angstrom": [10.5, 10.5, 30.0], "elements": "O O Si O Si O O O O O Si Si O O O O O O O Si O O Si O O O O O Si O O O O Si O Si O Si O O Si O O O Si O O O Si O Si Si Si Si Si O O O O O O O O O Si Si Si Si O Si O Si Hf O O O Hf Hf O O O O O O Hf Hf O O O O O O O O O O O O O O O Hf Hf O O Hf Hf O O Hf Hf O O O Hf O O Hf Hf Hf O Hf O O O O O Hf O O Hf Hf O Hf O O O O Hf Hf O O Hf Hf O O O O O O Ta O In O O O Ta O Ta Ta O In O O Ta O O Ta O O", "tags": "00010011011110000011101100110101000001010110010010111111110011111000000011221221212122212111122122222211211112222122112211212112221121111212111211111111111111111111111111", "positions_angstrom": [[3.497, 2.172, 6.568], [4.709, 10.22, 8.895], [0.591, 2.062, 8.93], [7.315, 2.477, 9.656], [2.102, 1.363, 6.578], [1.678, 7.81, 5.471], [0.848, 2.183, 10.52], [6.757, 1.156, 15.537], [9.574, 1.588, 8.587], [8.732, 0.519, 10.804], [6.935, 3.997, 10.03], [8.977, 5.522, 11.736], [5.804, 4.156, 11.173], [1.025, 2.388, 5.913], [9.637, 4.157, 6.661], [4.038, 8.484, 6.123], [7.383, 0.137, 8.537], [5.687, 0.768, 6.728], [4.64, 8.542, 10.982], [4.487, 4.854, 11.808], [9.998, 6.319, 10.762], [10.448, 8.305, 9.203], [4.529, 0.992, 9.849], [8.282, 4.494, 10.738], [1.365, 6.654, 7.851], [8.922, 6.267, 8.282], [8.019, 7.932, 10.119], [2.31, 7.832, 10.124], [2.509, 8.99, 6.229], [9.324, 8.871, 12.237], [2.26, 10.498, 5.703], [3.042, 0.891, 10.397], [4.19, 7.248, 8.499], [8.236, 1.189, 9.405], [9.948, 6.637, 5.936], [6.011, 10.142, 7.87], [7.526, 5.428, 6.242], [3.872, 7.433, 10.097], [5.747, 3.474, 6.643], [6.22, 9.093, 15.307], [4.978, 2.168, 7.183], [7.922, 6.626, 12.342], [9.626, 4.763, 13.005], [4.911, 2.234, 8.826], [9.001, 5.64, 6.79], [4.621, 9.973, 13.311], [5.216, 6.1, 6.603], [1.629, 1.094, 8.127], [3.08, 2.788, 13.273], [0.963, 3.523, 8.29], [5.339, 9.685, 11.902], [9.346, 7.186, 9.528], [4.685, 9.349, 14.823], [1.758, 1.096, 11.319], [7.972, 8.135, 11.741], [4.039, 5.99, 10.775], [6.785, 9.072, 12.23], [2.27, 1.483, 12.788], [6.573, 4.87, 8.696], [2.074, 9.091, 7.781], [4.459, 2.479, 14.101], [5.477, 0.633, 11.13], [7.45, 3.437, 14.224], [0.788, 10.316, 11.449], [9.731, 10.401, 11.918], [6.244, 4.941, 7.089], [4.938, 7.596, 7.131], [1.471, 7.997, 8.776], [6.199, 8.6, 7.403], [1.042, 6.544, 6.252], [1.518, 5.007, 5.968], [0.704, 3.779, 6.688], [10.504, 10.005, 20.207], [1.752, 8.749, 20.521], [6.843, 7.398, 22.572], [10.343, 4.875, 22.383], [6.705, 4.897, 20.318], [8.593, 6.282, 22.865], [8.589, 10.162, 24.318], [8.666, 10.85, 20.527], [6.843, 4.873, 22.381], [3.158, 8.692, 18.505], [3.343, 7.397, 22.574], [8.136, 4.125, 16.808], [5.092, 6.283, 22.864], [1.591, 1.035, 22.85], [8.596, 7.723, 24.385], [3.327, 3.324, 18.796], [10.342, 2.154, 22.564], [0.8, 10.864, 18.502], [8.605, 5.609, 20.688], [10.579, 5.536, 15.597], [6.293, 8.989, 18.323], [5.09, 10.162, 24.322], [5.093, 7.722, 24.388], [1.499, 6.107, 20.729], [6.84, 10.126, 22.369], [5.091, 4.909, 24.334], [10.343, 7.4, 22.563], [5.09, 2.467, 24.379], [10.343, 10.128, 22.367], [6.843, 8.872, 23.955], [9.857, 7.547, 16.021], [5.076, 0.897, 20.624], [3.343, 10.123, 22.368], [8.412, 2.466, 17.998], [10.39, 4.782, 20.171], [1.635, 0.886, 20.747], [8.244, 7.858, 17.061], [1.592, 6.283, 22.863], [10.343, 8.87, 23.95], [1.593, 4.909, 24.335], [1.592, 2.466, 24.381], [5.303, 2.844, 17.028], [3.343, 8.872, 23.955], [3.342, 2.149, 22.563], [10.067, 2.861, 15.265], [5.13, 2.262, 18.984], [10.343, 3.616, 23.962], [6.842, 3.615, 23.961], [5.841, 4.902, 15.544], [1.4, 4.125, 15.931], [8.591, 4.908, 24.337], [8.313, 6.208, 15.136], [3.341, 4.873, 22.379], [4.965, 8.764, 20.445], [1.04, 8.059, 17.094], [5.091, 1.033, 22.849], [1.588, 7.721, 24.385], [6.842, 2.15, 22.566], [7.225, 9.913, 16.786], [3.298, 4.777, 20.253], [8.592, 2.466, 24.383], [3.378, 9.97, 20.242], [3.2, 6.253, 18.859], [9.922, 2.983, 19.198], [3.942, 7.886, 14.641], [1.591, 10.161, 24.321], [7.068, 6.056, 16.776], [8.592, 1.036, 22.849], [6.598, 6.092, 18.717], [5.036, 6.148, 20.698], [4.932, 7.444, 18.894], [3.342, 3.615, 23.959], [9.559, 9.326, 15.203], [8.967, 0.797, 16.833], [1.296, 2.754, 17.33], [1.228, 0.499, 15.498], [10.178, 8.262, 19.371], [2.094, 3.582, 14.234], [4.364, 6.12, 15.148], [3.939, 10.232, 15.919], [2.256, 9.983, 17.029], [6.846, 0.966, 18.293], [7.096, 3.251, 19.262], [2.942, 5.401, 16.025], [1.724, 2.146, 19.041], [5.232, 6.958, 16.747], [8.96, 4.387, 14.749], [5.911, 2.756, 15.275], [3.332, 0.906, 18.683], [6.74, 10.086, 20.13], [0.389, 5.801, 18.517], [4.558, 5.479, 13.313], [10.002, 0.741, 15.155], [9.645, 0.797, 13.277], [3.418, 3.633, 11.927], [1.414, 7.425, 19.016], [1.566, 3.547, 20.432], [5.029, 3.661, 20.478]]}, "run_times": ["melt and quench of 2 cells with the learned potential PET-MAD, 64 runs (170 atoms): 2,376 to 5,275 s each on 4 vCPUs (AMD EPYC, Intel Xeon).", "r²SCAN relaxation, 128 runs (170 atoms): 103 to 959 s each on 16 vCPUs (AMD EPYC, Intel Xeon).", "HSE06 single point, 4 runs (170 atoms): 453 to 756 s each on 16 vCPUs (AMD EPYC, Intel Xeon)."]}